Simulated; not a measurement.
{"formula": "SrPdGeN", "space_group": "P4/nmm", "property": "phonon-limited electrical resistivity", "method": {"name": "Harmonic phonons and their coupling to the electrons by linear response in r²SCAN, without spin–orbit coupling, and then the Boltzmann equation, whose result our own script scales to the converged plasma energy", "program": "dft", "known_error": "In our tests it gave 0.35 to 1.6 times the measured resistivities of 37 compounds, and typically 0.85 times."}, "notes": ["The mesh of phonons stands for a supercell 11 Å wide. The electrons' smearing of 0.4 eV, with which the phonons were calculated, can hide a weak charge-density wave. For the sums over the Fermi surface, the phonons and their coupling were interpolated onto a much denser mesh.", "The resistivity that is given without an axis is the inverse of the conductivity's mean over directions, the mean free path is a mean too, and the plasma energy a root mean square.", "In our tests on 20 superconductors, λ in r²SCAN was typically 1.5 times the value inferred from experiment."], "caution": "Some of these results are doubtful; see the notes after them.", "values": {"resistivity_300K_microohm_cm": 35, "resistivity_by_axis_300K_microohm_cm": {"a": 28, "c": 63}, "resistivity_rise_300K_percent_per_K": 0.38, "resistivity_77K_microohm_cm": 4.5, "resistivity_of_8nm_wire_along_best_of_three_axes_300K_microohm_cm": 45, "current_weighted_mean_free_path_300K_nm": 8.9, "drude_lifetime_300K_fs": 12, "electronic_thermal_conductivity_by_wiedemann_franz_300K_W_per_m_K": 21, "plasma_energy_eV": 3.4, "plasma_energy_by_axis_eV": {"a": 3.7, "c": 2.5}, "root_mean_square_fermi_speed_1e6_m_per_s": 0.58, "states_of_both_spins_at_fermi_level_per_eV_per_atom": 0.23, "electron_phonon_coupling_lambda": 0.38, "transport_electron_phonon_coupling": 0.38, "phonon_energy_below_which_half_of_the_transport_coupling_lies_meV": 22, "phonon_energy_below_which_half_of_the_resistivity_at_77K_lies_meV": 15}, "structure": {"origin_choice": 2, "cell": {"a": 3.956, "c": 9.17}, "sites": [["Sr", "2c", 0.25, 0.25, 0.3615], ["Pd", "2a", 0.75, 0.25, 0], ["Ge", "2c", 0.25, 0.25, 0.8322], ["N", "2c", 0.25, 0.25, 0.6363]], "relaxed_in": "r²SCAN", "starting_structure": "a guess, made by putting other elements into another crystal's structure, and relaxing or resizing it with learned potentials"}, "ground_state": {"method": "r²SCAN", "program": "dft", "energy_above_hull_meV_per_atom": 0, "magnetic_order": "none"}, "notes_on_the_results": {"notes": ["In μΩ cm, the resistivity is 1207 times the transport coupling, λ_tr, over the square of the plasma energy in eV, times 0.92 for how fully 300 K excites the phonons, and times 0.94 for the rest: the current favours the states that scatter least, and the bands change within kT of the Fermi level. The rise with temperature and the value at 77 K are by Ziman's formula, which at 77 K lay 10 to 80% above the full Boltzmann equation in our tests.", "The wire is a square one along a, the best of three directions at right angles, whose walls scatter every electron diffusely. Wires in other directions may differ: in our two tests on cubic metals, they gave up to 7% more in NiAl, and about twice as much in ReO₃.", "The mean free path isn't scaled to the converged plasma energy, and its convergence with the mesh for the Fermi surface wasn't checked. With an eighth of the points on the mesh for the Fermi surface, the resistivity comes out 2% lower, and changes by up to 2% along single directions, and the wire's differs by 1%. The full mesh's density of states is within 3% of the converged one. The phonons' own mesh wasn't refined. At q = (0, 0, 0.5), q = (0.5, 0, 0.5) and q = (0.5, 0.5, 0.5) in the reciprocal axes of the cell that is given, where a distortion would double the primitive cell, the phonons are merely interpolated, so an instability there could be missed."]}, "run_times": {"this_property": ["r²SCAN single point, 2 runs (8 atoms): 8 s (64 k-points) and 16 s (600 k-points) on 4 vCPUs (Intel Xeon).", "r²SCAN relaxation (8 atoms, 256 k-points, 3 steps): 18 s on 4 vCPUs (Intel Xeon).", "r²SCAN DFPT electron–phonon coupling with its ground state, Boltzmann resistivity and Eliashberg equations (8 atoms, 216 k-points, 8-point q-mesh, 4,096-point fine k- and q-mesh): 44 min on 16 vCPUs (Intel Xeon).", "Together these used 12 vCPU-hours."]}}